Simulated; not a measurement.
{"material": "amorphous SiO₂/largely crystalline HfO₂ with an oxide layer of 50% Lu and 50% Mo", "family": "dipole layers between amorphous silica and largely crystalline hafnia", "design": {"dopant": "Lu", "codopant": "Mo", "share": 50}, "added_cations_1e14_per_cm2": {"Lu": 3.63, "Mo": 3.63}, "method": "Learned potentials made this structure. NEP89 quenched the two films, and PET-MAD relaxed them, and then, with every mass set to 25 u, melted the middle of the stack at 5000 K, held it at 3200 K for 4.5 ps, cooled it to 1400 K in 9 ps and then to 100 K, and relaxed it. r²SCAN at 500 eV (PAW, Γ point, dipole correction) then relaxed it for up to 12 steps, towards 0.12 eV/Å. Atoms tagged 0 stayed where the potentials put them, and those tagged 2 moved as one body. The undoped stacks' and crystalline oxides' values were calculated beforehand in the DFT code, with the same PAW files. A threshold shift is the vacuum step of a blank, which is the same stack with a layer of HfO₂, less this stack's.", "check_against_measurements": "This method missed its check: for six elements, differences between mean shifts were 0.32 V off, where 0.25 was allowed and predicting no change gives 0.44. That supports a large change's direction, and not its size. The other quantities are unchecked. No measured shift was compared for Lu. No measured shift was compared for Mo.", "limits": "There is no silicon channel, gate metal or fixed charge, and the layer was put at the interface by hand. The potentials have no explicit long-range electrostatics. PET-MAD's energies favour large dipoles more than r²SCAN's do, so it probably exaggerates differences between layers. The slab's free faces can set its gap. The melt's height is fixed by an assumed volume for each oxide, which the added thickness mostly repeats.", "note": "This is one small glass. Its step scatters from glass to glass by 0.6 to 1.2 V, depending on the layer, so only the mean of many is a prediction. A state's shares are as the DFT code divides it among the atoms, and another division would give other shares.", "zero_of_the_shifts": "The blank only adds HfO₂ to HfO₂, which should shift nothing, yet its vacuum step lies 0.26 ± 0.05 V from that of the stack with no layer, for an unknown cause. So the zero of these shifts is unsure by about that much, and those from the blank were mostly more negative than the measured ones. This layer's mean shift is negative from the blank and positive from the stack with no layer, so the calculation doesn't show which way it moves a threshold.", "threshold_shift_of_all_cells_V": {"mean": -0.122, "standard_error": 0.081, "cells": 127, "mean_from_the_stack_with_no_layer": 0.147}, "r2SCAN": {"vacuum_step_hafnia_less_silica_eV": -2.005, "slab_gap_eV": 2.36, "highest_filled_state_shares": {"O": 0.92, "Si": 0.02, "Hf": 0.02, "Lu": 0.03, "Mo": 0.0}, "lowest_empty_state_shares": {"O": 0.4, "Si": 0.01, "Hf": 0.01, "Lu": 0.02, "Mo": 0.56}, "threshold_shift_V": 0.31, "largest_force_left_eV_per_angstrom": 1.294, "dopants": {"Lu": {"effective_coordination_number": 5.48, "oxygen_bond_angstrom": 2.189, "share_of_its_oxygens_on_Si": 0.19, "share_of_its_oxygens_on_Hf": 0.48}, "Mo": {"effective_coordination_number": 3.93, "oxygen_bond_angstrom": 1.768, "share_of_its_oxygens_on_Si": 0.12, "share_of_its_oxygens_on_Hf": 0.38}}, "Si_O_Si_bridges": 44, "oxygens_on_one_Si": 8, "O_O_bonds": 0}, "structure_from_the_learned_potentials": {"cell_angstrom": [10.5, 10.5, 30.0], "elements": "O O O O O Si Si O O O O O O O Si O O Si O O O Si Si Si Si O O Si O O O Si O Si O O O O O O O Si O O O Si O Si O O Si Si O O Si O Si O O Si Si O O O Si O Si O O Si O Si O O O O Hf Hf O Hf Hf O O O O O O O O Hf O O Hf Hf O Hf O Hf Hf O O O Hf O Hf Hf O Hf O Hf O O O O Hf O Hf Hf O Hf O Hf O Hf O O O O O O O O O O O O O O O Hf Hf Hf O O O O O Lu O O O Lu O O O O Mo O O O Mo Mo Lu Lu O O O O O Mo", "tags": "00010000110000011110000101110100111110010010011010111110110100111001111021121221221111122221212221111121122211212212122211121112221211222121211211111111111111111111111111", "positions_angstrom": [[8.595, 2.858, 5.245], [7.49, 2.323, 7.555], [4.572, 2.184, 7.839], [6.856, 7.901, 15.851], [8.938, 7.068, 8.496], [7.246, 3.088, 6.146], [4.482, 1.883, 6.25], [7.182, 4.684, 6.429], [8.154, 1.842, 11.538], [4.401, 0.267, 9.668], [0.291, 10.341, 7.909], [3.583, 8.041, 5.793], [9.866, 8.601, 6.203], [5.073, 6.066, 6.357], [10.054, 2.414, 5.847], [9.422, 3.874, 12.402], [2.564, 1.565, 12.26], [4.453, 1.873, 9.422], [3.038, 2.512, 9.92], [5.875, 2.416, 5.566], [7.478, 7.368, 6.395], [3.532, 6.531, 6.397], [8.811, 2.454, 8.477], [3.066, 8.328, 12.231], [6.568, 6.095, 6.932], [9.035, 3.463, 9.691], [0.418, 2.249, 10.957], [4.978, 3.727, 13.569], [2.935, 6.519, 7.918], [3.327, 5.216, 10.076], [10.207, 0.818, 5.509], [3.209, 9.513, 6.381], [4.137, 4.321, 12.336], [9.147, 8.391, 11.367], [0.148, 2.576, 17.032], [1.782, 8.552, 13.17], [8.884, 1.09, 9.27], [2.65, 5.409, 5.583], [6.499, 6.269, 8.553], [5.758, 2.412, 10.262], [4.184, 0.282, 6.005], [2.167, 3.931, 6.124], [0.729, 5.619, 9.268], [8.343, 9.506, 8.022], [10.048, 2.59, 7.457], [7.06, 6.497, 10.107], [5.82, 4.754, 14.488], [9.527, 10.202, 8.919], [5.783, 5.962, 11.002], [0.786, 3.398, 5.421], [4.226, 5.618, 11.363], [1.928, 1.665, 10.806], [9.714, 9.532, 10.352], [3.034, 8.635, 10.615], [9.79, 6.261, 9.711], [2.064, 4.099, 7.759], [3.075, 9.831, 9.529], [1.82, 0.27, 9.964], [1.741, 9.798, 5.785], [9.417, 2.861, 11.176], [8.673, 8.107, 7.227], [3.147, 9.31, 7.983], [8.386, 5.581, 10.294], [4.221, 9.239, 12.908], [5.52, 10.059, 13.273], [3.262, 2.797, 5.72], [2.335, 5.307, 8.83], [7.605, 7.916, 10.818], [5.256, 0.422, 14.659], [6.556, 1.929, 11.601], [5.89, 0.565, 12.09], [0.245, 10.005, 6.319], [3.956, 2.7, 24.688], [5.077, 2.807, 21.11], [5.73, 2.473, 17.005], [1.515, 2.699, 24.749], [9.411, 0.924, 20.576], [2.664, 4.449, 24.323], [9.164, 7.948, 22.734], [1.238, 9.423, 18.41], [0.076, 6.198, 23.224], [9.205, 9.704, 24.685], [10.022, 6.228, 20.958], [2.377, 6.276, 20.924], [3.258, 5.773, 15.9], [5.023, 9.597, 21.104], [4.017, 2.915, 14.579], [9.204, 2.703, 24.687], [6.763, 2.701, 24.742], [2.663, 0.948, 24.322], [6.444, 0.951, 22.924], [7.331, 4.697, 19.809], [7.91, 4.45, 24.316], [3.616, 4.48, 20.598], [1.515, 9.697, 24.747], [0.078, 2.7, 23.219], [9.167, 0.957, 22.731], [1.078, 2.863, 18.94], [3.897, 0.899, 20.63], [7.444, 7.556, 19.709], [9.344, 8.823, 12.912], [0.004, 2.716, 21.001], [2.664, 7.947, 24.325], [0.328, 0.834, 19.041], [0.57, 9.363, 14.552], [5.326, 6.201, 23.214], [6.44, 4.451, 22.925], [7.911, 7.95, 24.317], [8.647, 0.827, 15.87], [6.349, 2.824, 19.421], [3.916, 0.951, 22.737], [10.285, 8.093, 18.988], [6.764, 6.201, 24.74], [3.957, 9.703, 24.694], [9.096, 8.187, 20.591], [3.915, 7.955, 22.738], [0.956, 6.219, 19.358], [7.913, 0.951, 24.314], [1.192, 0.95, 22.933], [0.079, 9.698, 23.218], [4.95, 6.124, 20.997], [9.024, 4.23, 20.672], [2.178, 4.612, 19.165], [5.326, 2.7, 23.216], [3.552, 0.578, 17.0], [7.924, 2.434, 20.749], [2.662, 2.424, 20.185], [1.19, 4.451, 22.937], [1.517, 6.198, 24.755], [3.96, 6.201, 24.691], [10.401, 9.712, 21.179], [6.765, 9.701, 24.742], [8.352, 3.602, 15.635], [2.258, 7.704, 18.858], [9.161, 4.456, 22.732], [3.913, 4.454, 22.735], [9.205, 6.2, 24.696], [8.091, 10.003, 20.152], [1.192, 7.945, 22.936], [3.571, 7.946, 20.5], [5.326, 9.701, 23.219], [6.094, 6.174, 19.106], [6.18, 10.136, 17.184], [6.442, 7.952, 22.926], [2.716, 9.908, 19.933], [10.195, 4.376, 19.081], [4.881, 4.308, 18.981], [6.256, 9.467, 19.266], [10.18, 7.178, 10.983], [4.882, 7.844, 19.011], [5.378, 1.018, 19.286], [7.95, 4.426, 13.745], [2.504, 3.403, 17.004], [6.309, 5.732, 17.269], [8.047, 2.17, 18.272], [6.308, 3.013, 12.836], [7.934, 8.087, 14.57], [0.768, 0.731, 14.427], [0.738, 5.855, 17.188], [1.118, 4.263, 14.672], [5.148, 0.828, 16.457], [1.804, 4.842, 16.201], [4.957, 4.479, 16.465], [1.983, 2.311, 14.04], [1.282, 9.305, 16.487], [3.553, 6.784, 12.238], [8.199, 6.464, 13.91], [9.385, 8.616, 15.472], [6.787, 9.117, 13.503], [8.908, 2.286, 16.69]]}, "structure_after_r2SCAN": {"cell_angstrom": [10.5, 10.5, 30.0], "elements": "O O O O O Si Si O O O O O O O Si O O Si O O O Si Si Si Si O O Si O O O Si O Si O O O O O O O Si O O O Si O Si O O Si Si O O Si O Si O O Si Si O O O Si O Si O O Si O Si O O O O Hf Hf O Hf Hf O O O O O O O O Hf O O Hf Hf O Hf O Hf Hf O O O Hf O Hf Hf O Hf O Hf O O O O Hf O Hf Hf O Hf O Hf O Hf O O O O O O O O O O O O O O O Hf Hf Hf O O O O O Lu O O O Lu O O O O Mo O O O Mo Mo Lu Lu O O O O O Mo", "tags": "00010000110000011110000101110100111110010010011010111110110100111001111021121221221111122221212221111121122211212212122211121112221211222121211211111111111111111111111111", "positions_angstrom": [[8.595, 2.858, 5.245], [7.49, 2.323, 7.555], [4.572, 2.184, 7.839], [7.282, 8.046, 16.547], [8.938, 7.068, 8.496], [7.246, 3.088, 6.146], [4.482, 1.883, 6.25], [7.182, 4.684, 6.429], [8.524, 1.826, 11.58], [4.564, 0.123, 9.616], [0.291, 10.341, 7.909], [3.583, 8.041, 5.793], [9.866, 8.601, 6.203], [5.073, 6.066, 6.357], [10.054, 2.414, 5.847], [9.62, 4.027, 12.262], [2.695, 1.514, 12.447], [4.654, 1.735, 9.403], [3.322, 2.38, 10.071], [5.875, 2.416, 5.566], [7.478, 7.368, 6.395], [3.532, 6.531, 6.397], [8.811, 2.454, 8.477], [3.231, 8.164, 12.039], [6.568, 6.095, 6.932], [9.177, 3.455, 9.668], [0.68, 2.3, 10.899], [5.154, 3.507, 13.268], [2.935, 6.519, 7.918], [3.365, 5.142, 10.015], [10.207, 0.818, 5.509], [3.209, 9.513, 6.381], [4.266, 4.077, 12.08], [9.126, 8.361, 11.339], [0.158, 1.934, 16.295], [1.948, 8.551, 12.911], [8.854, 1.079, 9.26], [2.65, 5.409, 5.583], [6.499, 6.269, 8.553], [6.067, 2.136, 10.168], [4.184, 0.282, 6.005], [2.167, 3.931, 6.124], [0.743, 5.624, 9.279], [8.343, 9.506, 8.022], [10.048, 2.59, 7.457], [7.063, 6.474, 10.088], [5.949, 4.687, 14.044], [9.527, 10.202, 8.919], [5.821, 5.904, 10.983], [0.786, 3.398, 5.421], [4.28, 5.483, 11.293], [2.16, 1.608, 10.951], [9.697, 9.527, 10.358], [3.162, 8.409, 10.427], [9.792, 6.238, 9.693], [2.064, 4.099, 7.759], [3.186, 9.751, 9.527], [2.007, 0.186, 10.136], [1.741, 9.798, 5.785], [9.691, 2.908, 11.136], [8.673, 8.107, 7.227], [3.147, 9.31, 7.983], [8.384, 5.551, 10.269], [4.518, 9.034, 12.508], [5.798, 9.812, 12.984], [3.262, 2.797, 5.72], [2.335, 5.307, 8.83], [7.587, 7.887, 10.825], [5.279, 0.534, 13.989], [6.931, 1.654, 11.477], [6.601, 0.094, 11.81], [0.245, 10.005, 6.319], [3.978, 2.345, 24.033], [5.103, 2.469, 20.46], [5.898, 2.263, 16.575], [1.536, 2.344, 24.094], [9.413, 0.602, 19.89], [2.685, 4.093, 23.668], [9.186, 7.593, 22.079], [1.245, 9.118, 17.862], [0.097, 5.843, 22.569], [9.226, 9.348, 24.03], [10.069, 5.861, 20.316], [2.43, 5.929, 20.302], [3.444, 5.644, 15.574], [5.084, 9.241, 20.415], [4.263, 2.829, 14.447], [9.226, 2.348, 24.032], [6.784, 2.346, 24.087], [2.684, 0.593, 23.667], [6.465, 0.596, 22.268], [7.376, 4.339, 19.252], [7.931, 4.095, 23.661], [3.633, 4.144, 19.948], [1.536, 9.342, 24.092], [0.099, 2.345, 22.563], [9.188, 0.602, 22.076], [1.138, 2.514, 18.209], [3.969, 0.558, 19.97], [7.421, 7.243, 19.283], [9.324, 8.701, 12.912], [0.034, 2.371, 20.366], [2.685, 7.592, 23.669], [0.4, 0.511, 18.442], [0.535, 9.247, 14.105], [5.347, 5.846, 22.559], [6.461, 4.096, 22.27], [7.932, 7.594, 23.661], [8.242, 0.608, 15.176], [6.417, 2.483, 18.814], [3.938, 0.596, 22.082], [10.305, 7.717, 18.361], [6.785, 5.846, 24.085], [3.978, 9.348, 24.039], [9.129, 7.865, 19.946], [3.936, 7.6, 22.082], [0.998, 5.903, 18.742], [7.934, 0.596, 23.659], [1.213, 0.594, 22.278], [0.1, 9.343, 22.563], [4.979, 5.782, 20.386], [9.107, 3.88, 20.011], [2.207, 4.29, 18.528], [5.347, 2.345, 22.56], [3.244, 0.888, 15.981], [7.948, 2.096, 20.162], [2.727, 2.079, 19.455], [1.211, 4.096, 22.282], [1.538, 5.843, 24.1], [3.981, 5.846, 24.036], [10.415, 9.389, 20.522], [6.786, 9.346, 24.087], [8.465, 3.414, 15.272], [2.282, 7.39, 18.279], [9.182, 4.101, 22.077], [3.934, 4.099, 22.079], [9.226, 5.845, 24.041], [8.17, 9.663, 19.321], [1.213, 7.59, 22.28], [3.641, 7.607, 19.852], [5.347, 9.346, 22.564], [6.192, 5.85, 18.578], [5.525, 9.902, 16.446], [6.463, 7.596, 22.27], [2.779, 9.604, 19.256], [10.235, 3.987, 18.364], [4.93, 4.027, 18.349], [6.313, 9.1, 18.424], [10.161, 7.158, 10.966], [4.915, 7.454, 18.347], [5.444, 0.695, 18.65], [8.064, 4.5, 13.526], [2.287, 3.186, 16.372], [6.529, 5.456, 16.75], [8.207, 1.769, 17.76], [6.459, 2.684, 12.692], [8.014, 8.028, 14.983], [0.537, 0.598, 13.947], [0.719, 5.726, 16.549], [1.398, 4.196, 14.069], [4.971, 0.877, 15.746], [1.906, 4.793, 15.635], [5.088, 4.273, 16.019], [2.075, 1.968, 14.357], [1.475, 9.19, 15.972], [3.578, 6.592, 12.216], [8.28, 6.401, 14.409], [9.574, 8.646, 15.497], [6.75, 8.832, 13.899], [8.877, 1.899, 16.088]]}, "run_times": ["melt and quench of 2 cells with the learned potential PET-MAD, 64 runs (170 atoms): 2,502 to 6,261 s each on 4 vCPUs (AMD EPYC, Intel Xeon).", "r²SCAN relaxation, 128 runs (170 atoms): 121 to 1,230 s each on 16 vCPUs (AMD EPYC, Intel Xeon).", "HSE06 single point, 4 runs (170 atoms): 420 to 879 s each on 16 vCPUs (AMD EPYC)."]}